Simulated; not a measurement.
{"formula": "Ca7Ag2Au2", "space_group": "Imm2", "property": "electric field gradients and quadrupole couplings", "method": {"name": "r²SCAN", "program": "dft", "known_error": "These runs use's own PAW data, which differ from the ground state's."}, "notes": ["The gradients are for atoms at rest. Vzz is the tensor's principal value of largest size. A coupling is the size of eQVzz/h, for the isotope's tabulated quadrupole moment Q (Stone, IAEA, INDC(NDS)-0833, 2021). A site's number counts its element's sites in the structure's order.", "Spin–orbit coupling is left out, which can move the gradients at and beside Au. In our tests it moved some heavy elements' by next to nothing, and Bi's in Bi₂Se₃ by over half."], "caution": "Some of these results are doubtful; see the notes after them.", "values": {"sites": {"Ca1": {"Vzz_1e21_V_per_m2": 1.48, "asymmetry": 0.69, "isotope": "43Ca", "quadrupole_coupling_size_MHz": 1.46, "highest_NQR_line_MHz": 0.297}, "Ca2": {"Vzz_1e21_V_per_m2": 0.52, "asymmetry": 0.74, "isotope": "43Ca", "quadrupole_coupling_size_MHz": 0.514, "highest_NQR_line_MHz": 0.104}, "Ca3": {"Vzz_1e21_V_per_m2": -0.88, "asymmetry": 0.45, "isotope": "43Ca", "quadrupole_coupling_size_MHz": 0.868, "highest_NQR_line_MHz": 0.182}, "Ca4": {"Vzz_1e21_V_per_m2": 2.1, "asymmetry": 0.38, "isotope": "43Ca", "quadrupole_coupling_size_MHz": 2.07, "highest_NQR_line_MHz": 0.437}, "Ag": {"Vzz_1e21_V_per_m2": -3.87, "asymmetry": 0.36}, "Au1": {"Vzz_1e21_V_per_m2": 4.78, "asymmetry": 0.06, "Vzz_axis": "along a", "isotope": "197Au", "quadrupole_coupling_size_MHz": 63.3, "highest_NQR_line_MHz": 31.7}, "Au2": {"Vzz_1e21_V_per_m2": -1.92, "asymmetry": 0.28, "Vzz_axis": "along b", "isotope": "197Au", "quadrupole_coupling_size_MHz": 25.4, "highest_NQR_line_MHz": 12.9}}}, "structure": {"cell": {"a": 4.25, "b": 15.786, "c": 9.694}, "sites": [["Ca", "2a", 0, 0, 0], ["Ca", "4d", 0, 0.1094, 0.4029], ["Ca", "4d", 0, 0.3176, 0.6177], ["Ca", "4d", 0, 0.3696, 0.2311], ["Ag", "4d", 0, 0.2372, 0.913], ["Au", "2a", 0, 0, 0.6694], ["Au", "2b", 0, 0.5, 0.7313]], "relaxed_in": "r²SCAN", "starting_structure": "a calculated one from the Alexandria database"}, "ground_state": {"method": "r²SCAN", "program": "dft", "energy_above_hull_meV_per_atom": 28, "magnetic_order": "none"}, "notes_on_the_results": {"notes": ["At Au1, a coarser mesh of k-points changes the gradient by 15%.", "At Au2, a coarser mesh of k-points changes the gradient by 11%.", "By Löwdin's projections in the DFT code, Au1's d orbitals hold 9.70 electrons, and dxy + dx²−y² − (dxz + dyz)/2 − dz² is −0.01, with z along the axis of Vzz; Au2's d orbitals hold 9.70 electrons, and dxy + dx²−y² − (dxz + dyz)/2 − dz² is +0.01, with z along the axis of Vzz. These counts move charge from anions to cations, so they compare only between sites with like neighbours, and to about 0.03 electron. A positive imbalance makes Vzz more positive, but uneven p orbitals, which aren't counted, often outweigh it.", "The gradient at Au1 and Au2 is less sure than the known error says. Those of linear gold(I) were 11 to 38% too small, and those of square-planar gold(III) up to 1.9 mm/s off, most of all where the measured one is near zero.", "At Ca1, Ca2, Ca3, Ca4 and Ag, a coarser mesh of k-points may change the gradient by up to a quarter, or by 0.04 × 10²¹ V/m² where it is small."]}, "run_times": {"this_property": ["r²SCAN single point with electric field gradients (11 atoms, 675 k-points): 4.1 min on 4 vCPUs (Intel Xeon).", "r²SCAN single point with electric field gradients on a coarser k-mesh as a check (11 atoms, 288 k-points): 98 s on 4 vCPUs (Intel Xeon).", "r²SCAN single point (11 atoms, 288 k-points): 67 s on 4 vCPUs (AMD EPYC).", "Together these used 27 vCPU-minutes."]}}